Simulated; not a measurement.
{"formula": "Mg3Fe2Ga", "space_group": "Fd-3m", "property": "electric field gradients and quadrupole couplings", "method": {"name": "r²SCAN", "program": "dft", "known_error": "In our tests on 74 crystals, none a known magnet or with a U, 83 quadrupole couplings lay typically 10% from the measured ones, but small ones can be far off, and in four salts with nearly degenerate d orbitals Fe's Mössbauer splittings were mostly 1.6 to 3 times too large."}, "notes": ["The gradients are for atoms at rest. Vzz is the tensor's principal value of largest size. A coupling is the size of eQVzz/h, for the isotope's tabulated quadrupole moment Q (Stone, IAEA, INDC(NDS)-0833, 2021).", "The remaining notes are on the crystal's structure and ground state.", "r²SCAN puts the magnetic metals Cr, Fe and Co too low in energy beside many of their compounds, so one that has been made can seem unstable, most of all where that element is among its competing phases.", "r²SCAN can give a metal moments that are too large, or that the real one lacks, and can choose the wrong order."], "caution": "Some of these results are doubtful; see the notes after them.", "values": {"sites": {"Mg": {"Vzz_1e21_V_per_m2": -1.02, "asymmetry": 0.5, "isotope": "25Mg", "quadrupole_coupling_size_MHz": 4.92, "highest_NQR_line_MHz": 1.41}, "Fe": {"Vzz_1e21_V_per_m2": -2.97, "asymmetry": 0.41}, "Ga": {"Vzz_1e21_V_per_m2": -11.2, "asymmetry": 0.01, "Vzz_axis": "along ⟨111⟩", "isotope": "69Ga", "quadrupole_coupling_size_MHz": 46.4, "highest_NQR_line_MHz": 23.2}}}, "structure": {"origin_choice": 2, "cell": {"a": 11.845}, "sites": [["Mg", "48f", 0.431, 0.125, 0.125], ["Fe", "32e", 0.1985, 0.1985, 0.1985], ["Ga", "16c", 0, 0, 0]], "relaxed_in": "r²SCAN", "starting_structure": "a guess, made by putting other elements into another crystal's structure, and relaxing or resizing it with learned potentials"}, "ground_state": {"method": "r²SCAN", "program": "dft", "energy_above_hull_meV_per_atom": 43, "magnetic_order": "antiferromagnetic"}, "notes_on_the_results": {"notes": ["Among the atoms of Ga, Vzz lies along 4 different directions.", "By Löwdin's projections, Ga's p orbital along the axis of Vzz holds 1.11 electrons, and the two across it 1.13 each on average. These counts move charge from anions to cations, so they compare only between sites with like neighbours, and to about 0.03 electron. In our tests an imbalance of under 0.2 electron followed the gradient poorly.", "At Mg and Fe, a coarser mesh of k-points may change the gradient by up to a quarter, or by 0.04 × 10²¹ V/m² where it is small.", "The gradients are those of the magnetic state, whose order, uneven filling of the orbitals or slight distortion can give a site a gradient or an asymmetry that the structure's symmetry forbids. Where it makes a site's atoms differ, the largest is given. Vzz runs from −2.97 to −2.39 at Fe. An NQR line leaves out the hyperfine field of that order, which would split it.", "The remaining notes are on the crystal's structure and ground state.", "In its magnetic order, a distortion strains the crystal by up to 0.7% and shifts atoms by up to 0.02 Å, which is averaged out in the structure that is given."]}, "run_times": {"this_property": ["r²SCAN single point with electric field gradients, 2 runs (48 atoms, spin-polarised): 2.5 min (64 k-points) and 3.2 min (108 k-points) on 16 vCPUs (Intel Xeon).", "r²SCAN single point (48 atoms, 108 k-points, spin-polarised): 1.7 min on 16 vCPUs (AMD EPYC).", "Together these used 2.0 vCPU-hours."]}}